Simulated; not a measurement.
{"formula": "Sc2InN", "space_group": "Cmcm", "property": "a calculation that gave no result", "of": {"calculation": "magnetocrystalline anisotropy", "settings": {"functional": "r2SCAN", "self-consistent": false}}, "method": {"name": "magnetocrystalline anisotropy, for the crystal as relaxed in r²SCAN", "program": "dft"}, "caution": "The crystal's structure or ground state is in some doubt; see the notes after the results.", "structure": {"cell": {"a": 3.265, "b": 18.291, "c": 4.515}, "sites": [["Sc", "4c", 0, 0.1202, 0.25], ["Sc", "4c", 0, 0.2862, 0.25], ["In", "4c", 0, 0.4538, 0.25], ["N", "4c", 0, 0.703, 0.25]], "relaxed_in": "r²SCAN", "starting_structure": "a calculated one from the Alexandria database"}, "ground_state": {"method": "r²SCAN", "program": "dft", "energy_above_hull_meV_per_atom": 80, "magnetic_order": "ferromagnetic", "kind_of_order_is_decided_in_this_method": false}, "notes_on_the_results": {"notes": ["The anisotropy is not settled, since the spins' response to spin–orbit coupling could not be solved.", "The remaining notes are on the crystal's structure and ground state.", "The magnetic order is undecided, since a rougher run with opposed spins, which are slight within the atomic spheres, ended near or below parallel spins and wasn't followed up. DFT often gives a metal weak moments that the real one lacks, so this one's may not be real."]}, "run_times": {"this_calculation": ["r²SCAN single point with force-theorem magnetic anisotropy, stopped by an error (8 atoms, 360 k-points, spin-polarised): 31 s on 16 vCPUs (AMD EPYC)."]}}